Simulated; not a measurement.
{"property": "core-level binding energies and their shifts (XPS)", "surface": "bare Ru(0001)", "species": "TaCl5 (tantalum pentachloride), adsorbed whole. Its Ta is bonded to 3 Ru of the surface; 2 of its Cl are each bonded to 1 Ru of the surface; 2 of its Cl are each bonded to 2 Ru of the surface.", "structure_from": "r²SCAN+rVV10 in our DFT code relaxed it, after a search with a learned potential. It's the lowest structure found in which the adsorbate stays whole, and its reactions, which may lead lower, weren't searched for. In that functional it lies at -4.08 eV from the clean slab and the free adsorbate.", "series": ["Core levels after adsorption of compounds of Ta on bare Ru(0001), changing the ligands", "Core levels after adsorption of the compounds MCl5 on bare Ru(0001), changing the central atom M", "Core levels after adsorption of TaCl5 on the close-packed faces of bare metals, changing the metal", "Core levels after adsorption of TaCl5 on the metals, nitrides and oxides that meet in selective deposition, changing the surface", "Core levels after adsorption of TaCl5 on Ru(0001), changing how the surface is ended"], "slab": "The slab was cut from the bulk crystal, with 4 atomic layers. The lowest 2 are held at the bulk's places. Here its cell has 64 Ru, Ta and 5 Cl in all, on 1.01 nm², which makes 0.99 of the added species per nm².", "definition": "A binding energy is the energy that takes one electron out of that atom's core shell, with the other electrons relaxed and the nuclei held, as in the main line of an X-ray photoelectron spectrum (XPS). It counts from the Fermi level. For a shift from a gas, the clean face's work function is added. A shift is this line less the other, so that a positive one is a higher binding energy. Its initial-state part is the change in the depth of the shell's Kohn–Sham level without a hole, and its final-state part is the rest, which is negative where the hole is better screened. Satellites, multiplets and vibrations are left out.", "method": "Plane-wave PAW DFT in VASP 6.6.1, in r²SCAN, RPBE and PBEsol, all on that one structure, with a cutoff of 450 eV, real-space projectors, Gaussian smearing of 0.15 eV, a shifted 3×3 mesh, and the Coulomb kernel cut off across the vacuum. The PAW files are Ru, Ta_pv and Cl_GW. Each energy is the difference of two self-consistent total energies, with and without the hole (ΔSCF). The hole is spherical and has no spin, and the rest of the core is frozen. The runs have no spin. The electron goes to the Fermi level. Our own classical correction, for a charge and its mirror image with the calculated dipole, takes out the repulsion of the hole's periodic images. Charges are Bader's, from critic2, and count the hole's own. They're only a rough guide to a shift, since a hole makes its atom's basin swell, and the border between two atoms of one element moves easily. So a species' gain of Bader electrons overstates what the hole draws from the slab, most of all where its atom is bonded to the surface. A bond here is a distance within about 0.4 Å of the sum of two covalent radii.", "scale": "The calculation gives only differences, so each functional is made to match one measured line of each element, which no shift depends on: Ta 4f7/2 at 21.6 eV from the Fermi level in tantalum (as given by the X-Ray Data Booklet); Cl 2p3/2 at 207.39 eV in HCl gas (as given by Beach, 1985); Ru 3d5/2 at 280 eV from the Fermi level in ruthenium (as given by the X-Ray Data Booklet).", "known_errors": "Our lab check was on faces of metals, clean and with atoms or small molecules. r²SCAN missed 19 measured shifts of the substrate's own top atoms by 0.07 eV on average, or 20% of their mean size (RPBE by 0.06 eV and PBEsol by 0.06 eV), and by 0.1 at most, and had the right sign in 15 of the 15 of 0.2 eV or more. It missed 34 binding energies by 0.20 eV on average, or 0.05% (RPBE by 0.26 eV and PBEsol by 0.27 eV), and by 0.7 at most. In a change of those from one species or surface to another it missed by 0.29 eV, or 23% of the changes' mean size. That met our own marks. It had no case like this one, with such a species on this sort of substrate, so these values' errors may be larger. A transition metal's own line in a compound is less sure: r²SCAN missed 6 measured shifts of Ti, Cr, Fe and Co between gases by 0.45 eV on average, or 18% (HSE06 by 0.30 eV). The scale of Ta is set in a metallic crystal, and carries over to other materials less well. On such scales r²SCAN's binding energies of gases were off from measurements by -0.1 to +0.1 eV for Sn, -1.2 to -0.3 eV for Ti, -1.1 to -0.3 eV for Cr, +0.3 to +0.4 eV for Fe and +0.2 to +0.9 eV for Co (at most 0.3%), and no other element was tested. A distance between such a line and another element's has that error too, and shifts between like compounds should be surer. On the molecules by which we chose the PAW files, r²SCAN's shifts differed on average from those of all-electron PySCF, whose whole core relaxes, by 0.19 eV for Ta (6%; 3 molecules; 0.07 eV in the final-state part alone), 0.09 eV for Cl (3%; 7 molecules; 0.03 eV in the final-state part alone) and 0.34 eV for Ru (5%; 3 molecules; 0.07 eV in the final-state part alone). In tests on Al, Cu or Ru, a line moved by 0.02 eV on average and 0.07 at most with the holes twice as far apart, at the same coverage (6 holes, in PBEsol); by 0.01 eV on average and 0.02 at most with a finer k-mesh (6 holes, in PBEsol); by 0.04 eV on average and 0.14 at most with a cutoff of 600 eV and exact projectors (6 holes, in r²SCAN). At the top of a tall species the holes' distance moved one by 0.11 eV. No thicker slab of a metal was tested. No shift of a surface species from a free molecule was checked against measurements, and such a one also has the error of the face's vacuum level. The lines are for this coverage, and include the field of the species in the other cells. In three PBEsol tests outside metals, a quarter of the coverage moved a line by 0.14 to 0.37 eV, or 14 to 27% of the species' change to the vacuum level. A line also depends on its structure: bonds 0.02 Å shorter moved one molecule's Hf 4f by 0.22 eV.", "substrate": {"about": "Its own lines are of a hole in a supercell of 96 atoms of the bulk crystal, at the slab's calculated lattice. The scales' crystals have lattices of their own, so even a pure metal's line can differ a little from the one that sets its scale.", "binding_energy_eV": {"Ru 3d5/2": {"r²SCAN": 279.99, "RPBE": 280.0, "PBEsol": 279.99}}, "clean_face's_work_function_eV": {"r²SCAN": 5.05, "RPBE": 4.87, "PBEsol": 5.17}, "work_function_with_the_species_in_r²SCAN_eV": 5.42}, "lines": [{"line": "Ta 4f7/2", "atom": "Ta1", "which_is": "Ta in TaCl5, bonded to 5 Cl, and to 3 Ru of the surface", "atoms_like_it_with_itself": 1, "bond_lengths_ang": {"Cl": [2.36, 2.38, 2.39, 2.6, 2.6], "surface Ru": [2.49, 2.93, 2.93]}, "height_over_the_clean_face's_outermost_heavy_atom_ang": 2.2, "binding_energy_eV": {"r²SCAN": 24.08, "RPBE": 23.86, "PBEsol": 23.79}, "shifts": [{"from": "free TaCl5's Ta bonded to 5 Cl", "eV": {"r²SCAN": -4.72, "RPBE": -4.58, "PBEsol": -4.28}, "initial-state_part_in_r²SCAN_eV": -1.43, "final-state_part_in_r²SCAN_eV": -3.29}], "in_r²SCAN": {"bader_charge_without_and_with_the_hole_e": [2.0, 1.49], "species'_gain_of_bader_electrons_with_the_hole": 1.27, "correction_for_the_hole's_images_already_included_eV": 0.0}}, {"line": "Cl 2p3/2", "atom": "Cl2", "which_is": "Cl in TaCl5, bonded to Ta, and to 2 Ru of the surface", "atoms_like_it_with_itself": 2, "bond_lengths_ang": {"Ta": [2.6], "surface Ru": [2.51, 2.58]}, "height_over_the_clean_face's_outermost_heavy_atom_ang": 2.2, "binding_energy_eV": {"r²SCAN": 198.94, "RPBE": 199.0, "PBEsol": 199.04}, "shifts": [{"from": "free TaCl5's Cl bonded to Ta (the mean of 5 such atoms, at 205.97 eV in r²SCAN, which lie from 205.54 to 206.26)", "eV": {"r²SCAN": -1.98, "RPBE": -2.0, "PBEsol": -1.75}, "initial-state_part_in_r²SCAN_eV": 0.69, "final-state_part_in_r²SCAN_eV": -2.67}], "in_r²SCAN": {"bader_charge_without_and_with_the_hole_e": [-0.53, -0.05], "species'_gain_of_bader_electrons_with_the_hole": 0.66, "correction_for_the_hole's_images_already_included_eV": -0.01}}, {"line": "Cl 2p3/2", "atom": "Cl3", "which_is": "Cl in TaCl5, bonded to Ta, and to Ru of the surface", "atoms_like_it_with_itself": 2, "bond_lengths_ang": {"Ta": [2.39], "surface Ru": [2.44]}, "height_over_the_clean_face's_outermost_heavy_atom_ang": 2.5, "binding_energy_eV": {"r²SCAN": 199.04, "RPBE": 199.06, "PBEsol": 199.08}, "shifts": [{"from": "free TaCl5's Cl bonded to Ta (the mean of 5 such atoms, at 205.97 eV in r²SCAN, which lie from 205.54 to 206.26)", "eV": {"r²SCAN": -1.88, "RPBE": -1.93, "PBEsol": -1.71}, "initial-state_part_in_r²SCAN_eV": 0.62, "final-state_part_in_r²SCAN_eV": -2.5}], "in_r²SCAN": {"bader_charge_without_and_with_the_hole_e": [-0.52, -0.02], "species'_gain_of_bader_electrons_with_the_hole": 0.71, "correction_for_the_hole's_images_already_included_eV": -0.01}}, {"line": "Cl 2p3/2", "atom": "Cl4", "which_is": "Cl in TaCl5, bonded to Ta", "atoms_like_it_with_itself": 1, "bond_lengths_ang": {"Ta": [2.36]}, "height_over_the_clean_face's_outermost_heavy_atom_ang": 4.5, "doubt": "The hole draws much of an electron from the slab, although it lies over 4 Å above the surface. That state may be weak in a spectrum, whose main line would then lie higher.", "binding_energy_eV": {"r²SCAN": 197.72, "RPBE": 197.82, "PBEsol": 197.82}, "shifts": [{"from": "free TaCl5's Cl bonded to Ta (the mean of 5 such atoms, at 205.97 eV in r²SCAN, which lie from 205.54 to 206.26)", "eV": {"r²SCAN": -3.19, "RPBE": -3.17, "PBEsol": -2.97}, "initial-state_part_in_r²SCAN_eV": -1.22, "final-state_part_in_r²SCAN_eV": -1.97}], "in_r²SCAN": {"bader_charge_without_and_with_the_hole_e": [-0.57, 0.02], "species'_gain_of_bader_electrons_with_the_hole": 0.86, "correction_for_the_hole's_images_already_included_eV": -0.12}}, {"line": "Ru 3d5/2", "atom": "Ru5", "which_is": "surface Ru bonded to 9 Ru, and to Cl and Ta of the species", "atoms_like_it_with_itself": 2, "bond_lengths_ang": {"Ru": "2.64 to 2.77", "species Cl": [2.44], "species Ta": [2.93]}, "height_over_the_clean_face's_outermost_heavy_atom_ang": 0.1, "binding_energy_eV": {"r²SCAN": 279.75, "RPBE": 279.77, "PBEsol": 279.79}, "shifts": [{"from": "the substrate's own line", "eV": {"r²SCAN": -0.24, "RPBE": -0.23, "PBEsol": -0.2}, "initial-state_part_in_r²SCAN_eV": -0.22, "final-state_part_in_r²SCAN_eV": -0.02}], "in_r²SCAN": {"bader_charge_without_and_with_the_hole_e": [0.0, -0.26], "correction_for_the_hole's_images_already_included_eV": 0.0}}, {"line": "Ru 3d5/2", "atom": "Ru6", "which_is": "surface Ru bonded to 9 Ru, and to Cl of the species", "atoms_like_it_with_itself": 4, "bond_lengths_ang": {"Ru": "2.57 to 2.74", "species Cl": [2.58]}, "height_over_the_clean_face's_outermost_heavy_atom_ang": 0.0, "binding_energy_eV": {"r²SCAN": 279.65, "RPBE": 279.67, "PBEsol": 279.69}, "shifts": [{"from": "the substrate's own line", "eV": {"r²SCAN": -0.35, "RPBE": -0.33, "PBEsol": -0.3}, "initial-state_part_in_r²SCAN_eV": -0.29, "final-state_part_in_r²SCAN_eV": -0.06}], "in_r²SCAN": {"bader_charge_without_and_with_the_hole_e": [0.05, -0.22], "range_of_the_like_atoms'_initial-state_shifts_from_this_one_eV": [-0.01, 0.04], "correction_for_the_hole's_images_already_included_eV": 0.0}}, {"line": "Ru 3d5/2", "atom": "Ru7", "which_is": "surface Ru bonded to 9 Ru, and to Ta of the species", "atoms_like_it_with_itself": 1, "bond_lengths_ang": {"Ru": "2.52 to 2.75", "species Ta": [2.49]}, "height_over_the_clean_face's_outermost_heavy_atom_ang": -0.1, "binding_energy_eV": {"r²SCAN": 279.61, "RPBE": 279.62, "PBEsol": 279.62}, "shifts": [{"from": "the substrate's own line", "eV": {"r²SCAN": -0.39, "RPBE": -0.38, "PBEsol": -0.38}, "initial-state_part_in_r²SCAN_eV": -0.43, "final-state_part_in_r²SCAN_eV": 0.04}], "in_r²SCAN": {"bader_charge_without_and_with_the_hole_e": [-0.16, -0.43], "correction_for_the_hole's_images_already_included_eV": 0.0}}], "agreement_of_the_functionals": {"shifts_whose_sign_they_agree_on": 7, "shifts_whose_sign_they_disagree_on": 0, "their_mean_span": "0.18 eV, or 10% of the shifts' mean size"}, "clean_face's_top_atoms'_binding_energies_in_r²SCAN_eV": ["Ru bonded to 9 Ru, 0.0 Å deep: 279.65", "Ru bonded to 12 Ru, 2.0 Å deep: 280.16"], "structure": {"about": "In Å, with z along the outward normal. The atoms with lines are numbered, and the rest of the species and the slab's nearest atoms follow.", "cell_ang": [[10.788, 0.0, 0.0], [-5.394, 9.343, 0.0], [0.0, 0.0, 21.0]], "atoms": ["Ta1 0.00 0.00 0.00", "Cl2 1.82 -1.86 -0.06", "Cl3 -1.73 1.62 0.28", "Cl4 -0.01 -0.54 2.30", "Ru5 -1.36 1.47 -2.13", "Ru6 -1.37 -3.22 -2.21", "Ru7 0.00 -0.90 -2.32", "Cl -1.82 -1.86 -0.07", "Cl 1.73 1.61 0.28", "Ru 1.37 1.47 -2.13", "Ru -2.72 -0.94 -2.21", "Ru 2.72 -0.94 -2.21", "Ru -1.36 -0.11 -4.29", "Ru 1.37 -0.11 -4.29", "Ru -2.69 -2.46 -4.29", "Ru 0.00 -2.49 -4.35", "Ru 1.37 -3.21 -2.21", "Ru -1.35 -4.80 -4.26", "Ru 0.01 2.21 -4.26", "Ru -2.69 2.22 -4.28", "Ru -2.69 -5.55 -2.24", "Ru -2.71 3.79 -2.24", "Ru 0.00 3.81 -2.24", "Ru -4.08 -3.26 -2.25", "Ru -4.07 1.45 -2.24", "Ru 0.00 -5.59 -2.23", "Ru -6.72 -3.25 -2.25", "Ru -6.71 1.45 -2.24"]}, "run_times": ["the ground state of a slab in VASP, in PBEsol and then RPBE and then r²SCAN (70 atoms): 1,288 s on 16 vCPUs (Intel Xeon).", "a core hole of a slab in VASP, in PBEsol and then RPBE and then r²SCAN, 7 runs (70 atoms): 1,223 to 2,302 s each on 16 vCPUs (AMD EPYC, Intel Xeon)."]}